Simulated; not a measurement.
{"formula": "Ti2NbMo", "space_group": "C2/m", "property": "relaxed structure and formation energy", "method": {"name": "r²SCAN", "program": "dft", "known_error": "On alloys and other crystals with few anions or none in our tests, it missed measured formation enthalpies by 0.05 eV per atom and volumes by 1.5% on average. Its competing phases and elements may have used any of our builds. Put on one zero, their energies agreed within 0.13 meV per atom in nine of ten, but about one magnetic run in fifty ended in another state."}, "notes": ["The hull is built from a list of measured and predicted phases of these elements, in the same method. Most of those were relaxed by a learned potential and then loosely by DFT, which in a few left the potential's cell as it was.", "In our tests the cohesive energies of 22 transition metals missed by 0.4 eV per atom on average, and a compound carries its elements' errors in proportion.", "The states at the Fermi level are averaged over about 0.1 eV.", "A label such as Ti1 counts that element's sites, in the structure's order.", "The formation energy is relative to ω-Ti (lower in r²SCAN than its usual form), bcc Nb and bcc Mo.", "Our list of phases has no other structure of this formula, so none was compared.", "r²SCAN can give a metal moments that are too large, or that the real one lacks, and can choose the wrong order."], "values": {"formation_energy_eV_per_atom": -0.024, "energy_above_hull_meV_per_atom": 47, "cohesive_energy_eV_per_atom": 5.38, "band_gap_eV": 0.0, "states_at_fermi_level_per_eV_per_atom": 1.26, "unenhanced_sommerfeld_coefficient_mJ_per_K2_per_mol_of_atoms": 2.96, "density_g_per_cm3": 6.98, "volume_Å3_per_atom": 16.93, "magnetic_order": "antiferromagnetic", "kind_of_order_is_decided_in_this_method": true, "net_moment_μB_per_formula_unit": 0.0, "dimensions_of_bonding": 3, "is_polar": false, "nearest_neighbours_Å": {"Nb–Mo": 2.66, "Ti–Mo": 2.68, "Ti–Ti": 2.85}, "neighbours": {"Ti1": "8 Ti (2 at 2.85, 2 at 2.86 and 4 at 3.21 Å), 4 Nb (2 at 2.87 and 2 at 2.89 Å) and 2 Mo at 3.28 Å", "Ti2": "4 Mo (2 at 2.68 and 2 at 2.82 Å), 5 Ti (2 at 2.85, 2 at 2.86 and 1 at 3.46 Å) and 5 Nb at 3.07 to 3.23 Å", "Nb": "4 Mo (2 at 2.66 and 2 at 2.80 Å), 9 Ti at 2.87 to 3.23 Å and 1 Nb at 3.54 Å", "Mo": "4 Nb (2 at 2.66 and 2 at 2.80 Å), 6 Ti (2 at 2.68, 2 at 2.82 and 2 at 3.28 Å) and 4 Mo at 3.21 Å"}, "lowest_mixture_of_other_formulas": [{"formula": "Nb3Mo2", "space_group": "I4/mmm", "share_of_atoms": 0.417, "formation_energy_eV_per_atom": -0.117, "structure_is_from": "Alexandria"}, {"formula": "Ti", "share_of_atoms": 0.333}, {"formula": "Ti2Mo", "space_group": "C2/m", "share_of_atoms": 0.25, "formation_energy_eV_per_atom": -0.087, "structure_is_by_analogy": true}], "energy_above_that_mixture_meV_per_atom": 47}, "structure": {"cell": {"a": 6.429, "b": 6.426, "c": 7.192, "beta": 114.24}, "sites": [["Ti", "4e", 0.25, 0.25, 0], ["Ti", "4i", 0.1219, 0, 0.264], ["Nb", "4i", 0.3737, 0, 0.7303], ["Mo", "4h", 0, 0.2501, 0.5]], "relaxed_in": "r²SCAN", "before_relaxation": {"source": "a calculated one from the Alexandria database", "space_group": "C2/m", "cell": {"a": 6.421, "b": 6.429, "c": 7.227, "beta": 114.32}, "sites": [["Ti", "4e", 0.25, 0.25, 0], ["Ti", "4i", 0.1238, 0, 0.2656], ["Nb", "4i", 0.3742, 0, 0.7336], ["Mo", "4h", 0, 0.2498, 0.5]]}}, "notes_on_the_results": {"notes": ["DFT reaches this structure both by itself and after a learned potential has taken the relaxation's first steps. No distortion of lower symmetry was looked for, except any that an order of spins or orbitals brings, so the crystal may be unstable against one."]}, "run_times": {"relaxation_and_ground_state": ["The learned potential PET-MAD, first guess at the structure, which DFT may not use (8 atoms): 11 s on 4 vCPUs (AMD EPYC).", "r²SCAN single point, 12 runs (8 atoms): from 16 s (243 k-points, light settings) to 44 s (243 k-points, spin-polarised, light settings) on 4 vCPUs (Intel Xeon), summing to 7.3 min.", "r²SCAN single point, 4 runs (spin-polarised, light settings): from 25 s (8 atoms, 243 k-points) to 59 s (16 atoms, 144 k-points) on 16 vCPUs (Intel Xeon), summing to 3.1 min.", "r²SCAN relaxation, 5 runs (8 atoms): from 20 s (300 k-points, 7 steps) to 98 s (700 k-points, spin-polarised, 6 steps) on 16 vCPUs (Intel Xeon), summing to 3.9 min.", "r²SCAN relaxation (8 atoms, 120 k-points, 5 steps): 26 s on 4 vCPUs (Intel Xeon).", "r²SCAN single point with band energies (8 atoms, 700 k-points, bands at 799 k-points, spin-polarised): 1.8 min on 16 vCPUs (Intel Xeon).", "Together these used 2.9 vCPU-hours."]}}